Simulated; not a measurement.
{"formula": "C6H9N3OS", "space_group": "P2_1/c", "property": "effective masses", "method": {"name": "r²SCAN+rVV10 without spin–orbit coupling or phonons, as the bare bands' conductivity masses, averaged over each edge's carriers at 300 K", "program": "The DFT code and BoltzTraP2 26.3.1"}, "notes": ["A carrier's mass is the harmonic mean over directions.", "The distance to the next band is the least at one k-point, among the states within 0.1 eV of the edge.", "A density-of-states mass gives the effective density of states at 300 K, and can lie under the conductivity mass where a band isn't parabolic.", "The remaining notes are on the crystal's structure and ground state.", "In a crystal of molecules, the gap in r²SCAN+rVV10 was typically 35 to 45% narrower than by G₀W₀ in our tests."], "values": {"electron_mass_mₑ": 3.9, "electron_masses_by_direction_mₑ": {"at 5° from the normal to the ab plane": 2.3, "at 5° from a": 5.8, "along b": 6.0}, "electron_density_of_states_mass_mₑ": 3.5, "effective_density_of_conduction_states_at_300_K_per_cm3": 1.7e+20, "conduction_bottom_at": "Γ", "distance_to_the_next_conduction_band_eV": 0.0, "hole_mass_mₑ": 16, "hole_masses_by_direction_mₑ": {"at 9° from c": 9.9, "along b": 16, "at 9° from the normal to the bc plane": 37}, "hole_density_of_states_mass_mₑ": 11, "effective_density_of_valence_states_at_300_K_per_cm3": 9.4e+20, "valence_top_at": "Γ", "distance_to_the_next_valence_band_eV": 0.0}, "structure": {"cell": {"a": 6.333, "b": 9.349, "c": 13.782, "beta": 112.24}, "sites": [["C", "4e", 0.0488, 0.1931, 0.2634], ["C", "4e", 0.2024, 0.6476, 0.0292], ["C", "4e", 0.279, 0.123, 0.0201], ["C", "4e", 0.3096, 0.241, 0.676], ["C", "4e", 0.3831, 0.2336, 0.0908], ["C", "4e", 0.4447, 0.6864, 0.9287], ["H", "4e", -0.001, 0.1963, 0.768], ["H", "4e", 0.0993, 0.6229, 0.2574], ["H", "4e", 0.0843, 0.5979, 0.958], ["H", "4e", 0.0665, 0.1021, 0.1273], ["H", "4e", 0.1721, 0.1616, 0.3403], ["H", "4e", 0.1129, 0.7276, 0.0567], ["H", "4e", 0.2709, 0.5664, 0.0902], ["H", "4e", 0.3994, 0.569, 0.8102], ["H", "4e", 0.4632, 0.6998, 0.5565], ["O", "4e", 0.3396, 0.578, 0.8708], ["N", "4e", 0.1438, 0.1769, 0.1833], ["N", "4e", 0.1883, 0.0328, 0.9609], ["N", "4e", 0.3827, 0.7189, 0.0075], ["S", "4e", 0.4235, 0.1076, 0.7661]], "relaxed_in": "r²SCAN+rVV10", "starting_structure": "a measured one from the Crystallography Open Database"}, "ground_state": {"method": "r²SCAN+rVV10", "program": "dft", "energy_above_hull_meV_per_atom": 190, "magnetic_order": "none"}, "notes_on_the_results": {"notes": ["The remaining notes are on the crystal's structure and ground state.", "Its volume ends 6% smaller than in the measured structure from which it began. The calculation leaves out thermal and zero-point expansion."], "on_the_method": {"known_error": "We have no test on crystals of molecules or on bands as narrow as its electrons' and holes', whose masses depend strongly on the functional, and whose real carriers often hop as small polarons."}}, "run_times": {"this_property": ["r²SCAN+rVV10 single point with band energies, 6 runs (80 atoms, 16 k-points): from 17 s (bands at 1 k-point) to 2.8 min (bands at 320 k-points) on 16 vCPUs (Intel Xeon), summing to 8.8 min.", "BoltzTraP2, band interpolation and Boltzmann transport (80 atoms, 8 bands, 281 irreducible k-points): 4 s on 4 vCPUs (AMD EPYC).", "Together these used 2.3 vCPU-hours."]}}